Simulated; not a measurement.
{"formula": "UNTe", "space_group": "P4/nmm", "property": "band gap", "method": {"name": "HSE06, without phonons or spin–orbit coupling", "program": "dft", "known_error": "In our tests HSE06 left no gap in two magnets that are measured to have one of about 1 eV or more."}, "notes": ["The calculation keeps the crystal's symmetry, so it could miss a gap that needs orbitals or charges to order, or atoms to pair.", "The remaining notes are on the crystal's structure and ground state.", "A partly filled 5f shell has several states in r²SCAN, and a calculation can end in one that is up to 0.1 eV per atom above the lowest, with another gap and another ranking of the magnetic orders. In our tests, r²SCAN's volumes for metals with moments on uranium ran from 4% too small to 7% too large. In our tests against measurement, r²SCAN bound U₂N₃ too strongly, by 0.12 to 0.15 eV per atom, though it had UN's formation energy right.", "DFT can miss strong correlation in the 5f bands of uranium, so the real states at the Fermi level may be quite different.", "r²SCAN can give a metal moments that are too large, or that the real one lacks, and can choose the wrong order."], "caution": "Some of these results are doubtful; see the notes after them.", "values": {"band_gap_eV": 0.0}, "structure": {"origin_choice": 2, "cell": {"a": 3.867, "c": 8.783}, "sites": [["U", "2c", 0.25, 0.25, 0.1329], ["N", "2a", 0.75, 0.25, 0], ["Te", "2c", 0.25, 0.25, 0.6691]], "relaxed_in": "r²SCAN", "starting_structure": "a measured one from the Crystallography Open Database"}, "ground_state": {"method": "r²SCAN", "program": "dft", "energy_above_hull_meV_per_atom": 0, "band_gap_eV": 0.0, "band_gap_with_spin_orbit_eV": 0.0, "magnetic_order": "ferromagnetic", "kind_of_order_is_decided_in_this_method": false}, "notes_on_the_results": {"notes": ["The bands touch, cross or nearly do, so any gap is under 0.05 eV.", "The band edges aren't followed once the gap has closed, so how far the bands overlap or have crossed is unknown.", "It isn't counted as a half-metal in HSE06: the minority spin has a gap of 0.60 eV, but the Fermi level lies at or beyond its lower edge.", "HSE06's state is the lower of two that were found with the d or f orbitals filled differently, by 11 meV per atom.", "The remaining notes are on the crystal's structure and ground state.", "Its volume ends 14% larger and its cell's c ends 17% longer than in the measured structure from which it began, which is beyond the usual error.", "The ground state's moments on uranium are the spins alone, without the orbital moments that spin–orbit coupling brings. The real moments on uranium, and their order, may be quite different, and in many such metals they vanish.", "The magnetic order is undecided, since the lowest states are too close to rank with confidence.", "A distortion to a lower symmetry strains the crystal by up to 0.5%, which is averaged out in the structure that is given.", "Spin–orbit coupling takes the ground state's density of states at the Fermi level from 0.55 to 0.68 per eV per atom."]}, "run_times": {"this_property": ["HSE06 single point with band energies, 3 runs (6 atoms, 147 k-points, spin-polarised): from 8.5 min (bands at 10 k-points) to 10 min (bands at 11 k-points) on 16 vCPUs (AMD EPYC), summing to 28 min.", "PBEsol+U single point, 2 runs (6 atoms, 18 k-points, spin-polarised): 7 to 35 s each on 4 vCPUs (AMD EPYC).", "PBEsol+U search for the lowest filling of the orbitals (6 atoms, 18 k-points, spin-polarised, light settings): 71 s on 4 vCPUs (AMD EPYC).", "Together these used 7.7 vCPU-hours."]}}